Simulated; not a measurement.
{"formula": "C10H12N4O4", "space_group": "P2_1", "property": "Bader charges", "method": {"name": "r²SCAN+rVV10, with Bader's analysis of the density", "program": "our DFT code", "known_error": "In our tests on over 100 crystals, our DFT code's and VASP's mean charges of an element differed by 0.01 e in the median, and by about 0.3 e at most, in perchlorates, where our DFT code's match a calculation with all the electrons."}, "notes": ["Sites are numbered by element in the order of the structure's list, and are given only where an element's atoms differ by 0.05 e or more.", "A Bader charge is not an oxidation state: in a salt it's usually smaller, and in an alloy it also counts how the atoms share the space.", "Our own script averages the atoms' charges, and gives any maximum of the density on a bond between two like atoms of a non-metal or metalloid to those atoms.", "The remaining notes are on the crystal's structure and ground state.", "In a crystal of molecules, the gap in r²SCAN+rVV10 was typically 35 to 45% narrower than by G₀W₀ in our tests."], "structure": {"cell": {"a": 4.883, "b": 9.269, "c": 11.198, "beta": 92.27}, "sites": [["C", "2a", 0.0145, 0, 0.3144], ["C", "2a", 0.0174, 0.6462, 0.0508], ["C", "2a", 0.1179, 0.5906, 0.5902], ["C", "2a", 0.2144, 0.4775, 0.7795], ["C", "2a", 0.2535, 0.8307, 0.693], ["C", "2a", 0.2974, 0.6816, 0.2102], ["C", "2a", 0.3336, 0.6783, 0.6629], ["C", "2a", 0.3677, 0.8328, 0.0338], ["C", "2a", 0.4036, 0.264, 0.6634], ["C", "2a", 0.433, 0.7929, 0.1542], ["H", "2a", 0.0308, 0.1634, 0.4543], ["H", "2a", 0.0313, 0.4295, 0.2203], ["H", "2a", 0.1027, 0.9008, 0.3513], ["H", "2a", 0.0801, 0.7724, 0.9017], ["H", "2a", 0.156, 0.0943, 0.9952], ["H", "2a", 0.1451, 0.4698, 0.8707], ["H", "2a", 0.1749, 0.0611, 0.2725], ["H", "2a", 0.2263, 0.8925, 0.6098], ["H", "2a", 0.2973, 0.5544, 0.4383], ["H", "2a", 0.2847, 0.2859, 0.5823], ["H", "2a", 0.4182, 0.88, 0.7483], ["H", "2a", 0.4753, 0.1822, 0.385], ["O", "2a", 0.0047, 0.8287, 0.7558], ["O", "2a", 0.2348, 0.4968, 0.5067], ["O", "2a", 0.385, 0.5994, 0.7737], ["O", "2a", 0.4775, 0.9244, 0.972], ["N", "2a", 0.0857, 0.6056, 0.1598], ["N", "2a", 0.1431, 0.7515, 0.9901], ["N", "2a", 0.3765, 0.345, 0.7628], ["N", "2a", 0.4036, 0.6642, 0.3239]], "relaxed_in": "r²SCAN+rVV10", "starting_structure": "a measured one from the Crystallography Open Database"}, "values": {"mean_charges_e": {"C": 0.75, "H": 0.2, "O": -1.18, "N": -1.31}, "charges_of_unlike_sites_e": {"C1": -0.01, "C2": 1.19, "C3": 0.56, "C4": 0.86, "C5": 0.49, "C6": 1.03, "C7": 0.45, "C8": 1.46, "C9": 1.08, "C10": 0.39, "H1": 0.01, "H2": 0.62, "H3": 0.04, "H4": 0.54, "H5": 0.14, "H6": 0.07, "H7": 0.09, "H8": 0.04, "H9": 0.62, "H10": 0.17, "H11": 0.06, "H12": 0.04, "O1": -1.18, "O2": -1.21, "O3": -1.09, "O4": -1.23}, "mean_basin_volumes_Å3": {"C": 7.1, "H": 5.0, "O": 16.3, "N": 13.8}}, "ground_state": {"method": "r²SCAN+rVV10", "program": "our DFT code", "energy_above_hull_meV_per_atom": 222, "magnetic_order": "none"}, "notes_on_the_results": {"notes": ["The remaining notes are on the crystal's structure and ground state.", "Another structure of this formula, a measured one (COD 1571264) in space group Ibam, made of separate C₅H₆O₂N₂ molecules, lies 67 meV per atom below the crystal."]}, "run_times": {"this_property": ["Our DFT code, r²SCAN+rVV10 single point with Bader charges (60 atoms, 72 k-points): 27 s on 16 vCPUs (Intel Xeon)."]}}